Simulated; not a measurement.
{"formula": "Sr6Zn2In", "space_group": "Immm", "property": "orbital make-up of the electronic states", "method": {"name": "r²SCAN, with Löwdin's projections of the states", "program": "our DFT code", "known_error": "In our tests on 61 crystals, our DFT code and VASP agreed within 0.05 eV on a centre and 1 point on a share nine times in ten, but another choice of orbitals often changes a share by 10 to 60% of itself, and typically moves a centre by 0.1 eV, or by 0.3 for an early metal's d and 0.7 for a metal's p."}, "notes": ["Our DFT code projects the states on free atoms' orbitals, made orthogonal by Löwdin's method, and our own script averages over energy, so counts and shares are approximate.", "The remaining notes are on the crystal's structure and ground state.", "r²SCAN can give a metal moments that are too large, or that the real one lacks, and can choose the wrong order."], "structure": {"cell": {"a": 10.672, "b": 11.231, "c": 11.626}, "sites": [["Sr", "8l", 0, 0.3157, 0.248], ["Sr", "8m", 0.1887, 0, 0.1648], ["Sr", "8n", 0.2777, 0.3233, 0], ["Zn", "4g", 0, 0.1728, 0], ["Zn", "4i", 0, 0, 0.3903], ["In", "2b", 0, 0.5, 0.5], ["In", "2d", 0.5, 0, 0.5]], "relaxed_in": "r²SCAN", "starting_structure": "a calculated one from the Alexandria database"}, "values": {"filled_shells": null, "shares_at_the_fermi_level_percent": null}, "ground_state": {"method": "r²SCAN", "program": "our DFT code", "energy_above_hull_meV_per_atom": 21, "magnetic_order": "ferromagnetic"}, "notes_on_the_results": {"notes": ["A run for this analysis departs from the ground state's: a moment differs by 0.61 μB. So one of the two isn't converged, or they are in different states. For that reason its figures, which follow, don't count as the crystal's values. Filled states per atom, of the shells that this analysis covers, with their centre, and in brackets their mean energies around the 10% and the 90% mark: Zn 3d, 10.0 electrons at −7.30 eV (−7.50 to −7.17); In 5s, 1.7 electrons at −4.86 eV (−5.59 to −2.60); In 5p, 3.7 electrons at −0.82 eV (−1.98 to −0.18). Energies are from the Fermi level, and states are counted down to −17 eV. A shell may have gaps between its marks, and a little weight in a distant band can pull either one far out.", "A run for this analysis departs from the ground state's: a moment differs by 0.61 μB. So one of the two isn't converged, or they are in different states. For that reason its figures, which follow, don't count as the crystal's values. States at the Fermi level, per eV and per atom of each element: Sr 4d 0.577, Zn 3d 0.004, In 5s 0.017 and In 5p 0.757. So the states there are 61% Sr 4d, 13% In 5p and 25% in other orbitals. The d shell of Sr is wide enough to take in part of its neighbours' states, so its share can be too high. All the states, of both spins, per eV and atom: 0.633 at the Fermi level. Below it they average 0.932 over 0.3 eV and 0.701 over 1.5 eV, and above it 0.874 and 0.831. Within 1.5 eV of the Fermi level, and averaged over about 0.1 eV, that density is highest (1.16) at +0.55 eV, and stays above half of that from −0.72 to +0.78 eV. It is lowest (0.43) at the lower end of that range."]}, "run_times": {"this_property": ["Our DFT code, r²SCAN single point with density of states, 8 runs (18 atoms, 9×9×9 k-mesh for the density of states, spin-polarised): from 5.6 min (5×5×5 k-mesh) to 16 min (7×7×7 k-mesh) on 16 vCPUs (AMD EPYC), summing to 73 min.", "Of these, the runs added for the analysis of the shells (methods run: r²SCAN) used 9.6 vCPU-hours.", "Of these, the runs added for the analysis of the Fermi level (methods run: r²SCAN) used 9.9 vCPU-hours.", "A calculation may also rest on runs that weren't added for it."]}}